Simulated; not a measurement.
{"material": "amorphous Ta₆₀Ba₄₀ oxide", "nominal_atomic_percent": {"Ba": 13.79, "O": 65.52, "Ta": 20.69}, "how_its_cells_were_made": "The learned potential PET-MAD-S 1.6 cooled 6 melts of about 97 atoms (starting temperature 4300 to 4500 K) at 94 to 99 K/ps, with its pressure corrected to DFT's, to 45% of their starting temperature, and then to 300 K in a few ps. VASP, in r²SCAN+rVV10 without spin, then relaxed each glass's atoms and volume at 0 K. Springs kept the hot anions from pairing. So fast a quench leaves more disorder than a real glass has, and the composition may really crystallise or unmix.", "cell": "Number 1 of 6. One cell's values scatter about the glass's.", "atoms_in_the_cell": {"Ba": 14, "O": 64, "Ta": 20}, "structure": {"method": "A learned potential's quench, last relaxed in r²SCAN+rVV10 by our DFT code.", "cubic_cell_side_angstrom": 11.817, "positions_angstrom": {"Ba": [[0.8, 8.51, 2.06], [10.56, 7.24, 5.38], [0.14, 0.76, 10.22], [4.13, 1.1, 9.61], [0.28, 3.48, 3.09], [4.99, 0.61, 5.11], [8.97, 6.76, 9.1], [0.9, 4.86, 9.18], [4.82, 9.2, 2.91], [9.19, 9.19, 0.9], [5.19, 7.17, 7.39], [3.3, 6.65, 11.12], [10.3, 11.77, 4.71], [7.53, 3.12, 3.57]], "O": [[5.38, 1.92, 0.27], [7.87, 8.33, 7.31], [7.14, 9.99, 9.68], [6.17, 1.88, 7.29], [1.05, 0.06, 3.51], [0.77, 0.25, 6.15], [7.49, 0.66, 9.33], [8.37, 3.01, 8.12], [0.47, 6.06, 3.79], [5.21, 7.96, 0.57], [7.81, 1.13, 1.28], [9.89, 9.29, 9.82], [2.51, 4.39, 4.17], [1.38, 9.56, 9.27], [1.97, 3.89, 6.95], [9.78, 11.1, 2.28], [11.78, 0.65, 1.11], [6.86, 10.22, 0.9], [9.52, 11.69, 8.07], [5.09, 11.12, 11.29], [9.97, 4.53, 1.71], [10.2, 7.44, 2.6], [8.94, 9.39, 4.82], [2.56, 2.03, 2.14], [0.62, 7.26, 11.06], [7.78, 3.59, 11.26], [5.65, 3.3, 9.84], [6.66, 4.74, 1.49], [8.75, 5.37, 4.05], [10.21, 2.35, 11.76], [2.88, 7.43, 3.22], [2.24, 9.68, 6.72], [2.57, 10.52, 1.56], [11.62, 7.72, 8.3], [11.41, 2.63, 8.24], [11.74, 9.86, 11.73], [2.94, 1.96, 5.75], [0.4, 9.43, 4.56], [5.45, 0.12, 2.62], [8.94, 1.91, 6.0], [10.21, 5.03, 6.99], [1.39, 7.16, 6.07], [3.79, 5.88, 5.65], [10.35, 4.83, 10.22], [3.35, 10.65, 4.46], [5.74, 5.61, 11.02], [7.32, 11.42, 6.38], [11.5, 2.72, 5.68], [6.99, 5.44, 8.16], [7.36, 7.97, 11.08], [2.77, 3.39, 10.3], [8.64, 6.07, 0.28], [4.71, 8.57, 9.79], [7.39, 7.24, 2.23], [9.86, 1.92, 2.9], [4.1, 4.22, 0.71], [1.1, 4.02, 0.59], [9.41, 11.6, 11.25], [5.16, 3.23, 4.78], [4.76, 4.14, 7.36], [5.94, 8.98, 5.29], [2.7, 7.03, 8.54], [1.92, 1.3, 8.38], [2.27, 1.11, 11.64]], "Ta": [[3.68, 3.9, 5.68], [1.33, 2.06, 6.83], [11.81, 8.79, 10.25], [5.88, 3.77, 11.81], [7.91, 1.11, 7.53], [10.17, 3.22, 6.97], [2.18, 6.3, 4.49], [8.77, 10.93, 9.66], [7.54, 9.52, 5.98], [9.53, 4.09, 11.67], [1.63, 10.69, 5.11], [1.75, 0.34, 1.73], [5.84, 9.36, 10.97], [1.56, 8.2, 7.7], [6.72, 6.66, 0.5], [2.6, 3.04, 0.32], [6.18, 0.21, 0.97], [6.37, 3.73, 8.21], [9.82, 0.89, 1.37], [9.0, 6.1, 2.39]]}}, "density": {"method": "The volume that VASP's r²SCAN+rVV10 gave after the learned potential's quench.", "known_error": "It was 4% from the measured density (root mean square) in 45 oxide glasses and dense films.", "g_per_cm3": 6.61}, "thermal_conductivity": {"method": "Calculated by the harmonic theory of Allen and Feldman, in r²SCAN+rVV10 without spin, by our plane-wave PAW DFT code. That relaxed the cell's atoms again at its volume, to 0.003 eV/Å, and found its force constants by perturbation theory, at 500 eV and Γ. They were interpolated to 4×4×4 wavevectors, with the long-ranged forces of the Born charges. A mode's diffusivity sums its couplings to the others by the heat flux, and we gave that sum's delta function a Gaussian's standard deviation of 0.92 meV, which is four spacings of the lower half of the modes. The modes have Bose–Einstein statistics, and the structure is frozen at every temperature. Anharmonicity, the long free paths of sound waves, any electrons' heat and a film's interfaces are left out.", "known_error": "It usually reads low, and it failed its check on films. For about 55 bulk oxide glasses at room temperature, it gave a median 0.8 of the measured value, and 0.65 to 1.1 for eight in ten. About a quarter of those were measured as diffusivities, which we multiplied by our own heat capacities. For 19 oxide and nitride films the median was 0.8 too, but that range was 0.5 to 1.6, and it predicted the changes between one laboratory's films no better than assuming none. In–Zn and In–Ga–Zn oxides read 0.45 to 0.75, and no oxide of Hf or Zr could be checked. Other temperatures are nearly unchecked, and the cold values can be much lower still, as Si₃N₄'s was at 100 K.", "at_300_k_w_per_m_k": 0.463, "along_x_y_and_z_at_300_k_w_per_m_k": [0.469, 0.5, 0.421], "by_temperature_w_per_m_k": {"100 K": 0.291, "150 K": 0.357, "200 K": 0.404, "250 K": 0.438, "300 K": 0.463, "400 K": 0.496, "500 K": 0.514, "600 K": 0.526}}, "dielectric_response": {"method": "Perturbation theory in r²SCAN+rVV10 by our DFT code, on a shifted 2×2×2 mesh, with the ions' part from the harmonic modes at Γ. One soft mode can dominate that part in a cell.", "known_error": "These weren't themselves checked against measurements. In 356 oxide cells both constants were a median 2% above those of a method in VASP, whose static constant erred by about 25% against measured oxides. That one was 1.6 to 1.8 times too high for five of nine films with much La or Zr, and only 0.4 to 0.6 of the four highest measured constants, those of Nb₂O₅, SrTa₂O₆, LaLuO₃ and a bismuth borate.", "electronic_dielectric_constant": 3.54, "static_dielectric_constant": 13.4, "mean_born_charges_e": {"Ba": 2.83, "O": -2.19, "Ta": 5.04}}, "run_times": ["r²SCAN+rVV10 relaxation, perturbation theory with a field and Allen–Feldman sums in our DFT code (98 atoms): 724 s on 16 vCPUs (AMD EPYC)."]}